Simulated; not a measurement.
{"material": "amorphous SiO₂/largely crystalline HfO₂ with an oxide layer of 50% Pb and 50% Sr", "family": "dipole layers between amorphous silica and largely crystalline hafnia", "design": {"dopant": "Sr", "codopant": "Pb", "share": 50}, "added_cations_1e14_per_cm2": {"Pb": 3.63, "Sr": 3.63}, "method": "Learned potentials made this structure. NEP89 quenched the two films, and PET-MAD relaxed them, and then, with every mass set to 25 u, melted the middle of the stack at 5000 K, held it at 3200 K for 4.5 ps, cooled it to 1400 K in 9 ps and then to 100 K, and relaxed it. r²SCAN at 500 eV (PAW, Γ point, dipole correction) then relaxed it for up to 12 steps, towards 0.12 eV/Å. Atoms tagged 0 stayed where the potentials put them, and those tagged 2 moved as one body. The undoped stacks' and crystalline oxides' values were calculated beforehand in the DFT code, with the same PAW files. A threshold shift is the vacuum step of a blank, which is the same stack with a layer of HfO₂, less this stack's.", "check_against_measurements": "This method missed its check: for six elements, differences between mean shifts were 0.32 V off, where 0.25 was allowed and predicting no change gives 0.44. That supports a large change's direction, and not its size. The other quantities are unchecked. No measured shift was compared for Pb. Measured with Sr alone, in other stacks: the most negative of five caps of unknown dose (Kirsch et al., Applied Physics Letters, 2008), whose shifts were 0.25 to 0.6 V in size (Sivasubramani et al., VLSI Symposium 2007).", "limits": "There is no silicon channel, gate metal or fixed charge, and the layer was put at the interface by hand. The potentials have no explicit long-range electrostatics. PET-MAD's energies favour large dipoles more than r²SCAN's do, so it probably exaggerates differences between layers. The slab's free faces can set its gap. The melt's height is fixed by an assumed volume for each oxide, which the added thickness mostly repeats.", "note": "This is one small glass. Its step scatters from glass to glass by 0.6 to 1.2 V, depending on the layer, so only the mean of many is a prediction. A state's shares are as the DFT code divides it among the atoms, and another division would give other shares.", "zero_of_the_shifts": "The blank only adds HfO₂ to HfO₂, which should shift nothing, yet its vacuum step lies 0.26 ± 0.05 V from that of the stack with no layer, for an unknown cause. So the zero of these shifts is unsure by about that much, and those from the blank were mostly more negative than the measured ones.", "threshold_shift_of_all_cells_V": {"mean": -1.064, "standard_error": 0.081, "cells": 126, "mean_from_the_stack_with_no_layer": -0.791}, "left_out_of_the_mean_because": "the gap was under 0.2 eV", "r2SCAN": {"vacuum_step_hafnia_less_silica_eV": -0.378, "slab_gap_eV": 0.014, "highest_filled_state_shares": {"O": 0.7, "Si": 0.0, "Hf": 0.05, "Pb": 0.24, "Sr": 0.01}, "lowest_empty_state_shares": {"O": 0.35, "Si": 0.6, "Hf": 0.0, "Pb": 0.04, "Sr": 0.0}, "threshold_shift_V": -0.572, "largest_force_left_eV_per_angstrom": 0.108, "dopants": {"Pb": {"effective_coordination_number": 3.55, "oxygen_bond_angstrom": 2.311, "share_of_its_oxygens_on_Si": 0.33, "share_of_its_oxygens_on_Hf": 0.8}, "Sr": {"effective_coordination_number": 4.78, "oxygen_bond_angstrom": 2.544, "share_of_its_oxygens_on_Si": 0.17, "share_of_its_oxygens_on_Hf": 0.89}}, "Si_O_Si_bridges": 43, "oxygens_on_one_Si": 9, "O_O_bonds": 0}, "structure_from_the_learned_potentials": {"cell_angstrom": [10.5, 10.5, 29.0], "elements": "O O O O Si O O Si O O O Si O O Si O O Si O O O O O O O O O O Si O Si O Si O O Si O Si O O O O Si O Si O O Si O O Si Si Si O O Si O O O O O Si Si O Si Si O Si Si Si O O O O O O O O O O Hf Hf Hf Hf Hf O Hf O O Hf Hf O O O O O O O O Hf O O O Hf Hf O Hf O O Hf Hf O Hf O O Hf O O O O O O Hf O O Hf Hf Hf O O Hf Hf Hf O Hf O O O O O O O O O O Pb O O O O O Sr Pb O Sr O Pb Pb Sr Sr", "tags": "0100001010110000100011001011011001110111011010101010100011111110001101102121212122212111221212222211221212211112222121111221121121112222111112211111111111111111", "positions_angstrom": [[1.927, 1.31, 7.45], [5.592, 8.535, 14.11], [3.949, 4.829, 5.679], [0.362, 1.265, 5.329], [1.901, 1.433, 5.817], [4.692, 8.739, 5.195], [2.562, 3.578, 11.22], [2.369, 4.428, 5.809], [3.713, 1.008, 15.621], [0.579, 6.617, 7.253], [3.779, 5.004, 13.161], [2.796, 5.084, 11.925], [9.398, 4.539, 7.03], [5.057, 4.369, 7.88], [8.849, 8.543, 5.875], [2.846, 0.21, 5.303], [0.825, 9.268, 11.767], [0.757, 1.27, 8.566], [10.086, 7.746, 5.153], [2.122, 8.178, 5.674], [9.237, 0.347, 12.017], [6.323, 6.777, 11.969], [7.41, 8.107, 5.242], [7.438, 3.297, 8.255], [5.359, 2.721, 9.802], [5.612, 6.641, 6.488], [4.854, 7.919, 9.337], [2.423, 8.337, 9.983], [5.364, 5.053, 6.449], [3.834, 1.152, 11.069], [2.701, 2.068, 11.814], [6.166, 9.104, 7.313], [8.04, 3.655, 6.778], [3.264, 2.124, 13.298], [0.091, 5.006, 9.332], [8.784, 8.351, 9.07], [9.86, 1.13, 7.762], [0.325, 0.146, 12.494], [7.109, 9.179, 12.055], [1.219, 1.385, 11.839], [2.357, 2.89, 5.255], [8.282, 9.782, 9.734], [7.397, 6.188, 10.852], [6.804, 4.389, 5.968], [3.602, 2.441, 14.823], [1.598, 4.3, 7.264], [4.365, 8.437, 11.842], [5.981, 8.136, 6.005], [6.724, 1.008, 11.132], [1.528, 5.65, 5.054], [5.871, 8.246, 12.585], [9.491, 1.085, 6.175], [6.12, 3.887, 9.013], [8.904, 10.156, 5.723], [3.611, 9.394, 7.501], [0.962, 7.053, 5.736], [0.733, 10.447, 14.026], [10.302, 8.148, 9.601], [7.798, 7.235, 9.678], [1.006, 10.486, 9.468], [6.56, 5.011, 10.076], [7.875, 10.328, 11.234], [3.772, 7.644, 10.527], [8.875, 8.168, 7.449], [4.966, 9.235, 8.392], [0.256, 5.11, 7.768], [3.425, 6.091, 10.783], [5.298, 1.217, 10.339], [3.306, 9.262, 5.901], [1.004, 9.019, 10.186], [5.234, 0.074, 9.221], [8.444, 2.309, 5.955], [2.489, 6.527, 23.884], [2.472, 10.497, 20.239], [2.485, 1.277, 23.887], [5.07, 3.11, 15.011], [5.987, 8.967, 23.942], [2.089, 7.76, 19.093], [4.234, 1.317, 21.932], [4.244, 5.965, 18.068], [9.488, 5.156, 22.412], [4.237, 2.57, 23.516], [0.738, 7.819, 23.514], [6.047, 4.325, 16.715], [7.736, 7.82, 23.514], [1.098, 5.59, 17.87], [0.565, 6.348, 14.189], [2.739, 2.623, 19.437], [7.736, 1.32, 21.932], [0.737, 2.569, 23.515], [2.072, 9.643, 18.297], [2.488, 8.967, 23.946], [4.409, 3.489, 17.65], [0.739, 4.041, 22.126], [0.733, 1.318, 21.93], [2.488, 3.718, 23.944], [9.486, 6.524, 23.884], [7.734, 6.569, 21.93], [9.9, 5.13, 15.059], [2.606, 6.694, 17.22], [5.985, 6.526, 23.884], [9.487, 3.715, 23.938], [9.854, 0.072, 20.056], [2.49, 10.406, 22.417], [9.962, 9.739, 15.607], [5.987, 1.277, 23.887], [5.987, 5.156, 22.413], [2.497, 5.231, 20.32], [9.117, 0.958, 15.508], [0.748, 1.611, 19.801], [4.198, 4.4, 19.525], [7.737, 9.292, 22.126], [5.987, 10.406, 22.417], [9.488, 8.964, 23.938], [5.988, 3.718, 23.941], [7.833, 6.3, 19.603], [4.235, 6.567, 21.927], [5.924, 5.467, 20.243], [7.172, 8.131, 19.229], [0.254, 9.345, 17.417], [7.648, 0.49, 18.402], [4.237, 4.04, 22.127], [4.237, 7.818, 23.514], [9.48, 5.232, 20.318], [6.278, 5.446, 15.103], [7.738, 2.57, 23.515], [2.956, 2.087, 17.359], [8.729, 9.354, 18.626], [4.237, 9.29, 22.128], [7.374, 5.54, 17.794], [0.677, 6.257, 19.692], [4.392, 1.124, 19.906], [9.489, 10.405, 22.415], [0.741, 9.292, 22.128], [2.488, 5.155, 22.414], [7.737, 4.042, 22.125], [5.414, 2.8, 19.919], [3.071, 8.665, 16.89], [10.11, 2.874, 18.998], [5.727, 10.303, 20.37], [9.623, 7.488, 19.219], [9.487, 1.273, 23.887], [0.736, 6.566, 21.93], [7.363, 2.957, 16.795], [10.01, 7.99, 14.462], [5.88, 4.346, 13.234], [2.167, 6.753, 15.234], [8.633, 5.647, 11.689], [1.276, 5.568, 12.374], [2.389, 3.133, 15.683], [8.292, 9.078, 16.609], [3.299, 9.211, 14.548], [8.052, 6.769, 15.709], [3.88, 0.403, 18.09], [6.81, 0.664, 16.187], [1.28, 1.087, 17.857], [10.1, 4.103, 11.212], [7.812, 2.363, 19.566], [9.842, 3.097, 16.502], [4.819, 7.935, 19.87]]}, "structure_after_r2SCAN": {"cell_angstrom": [10.5, 10.5, 29.0], "elements": "O O O O Si O O Si O O O Si O O Si O O Si O O O O O O O O O O Si O Si O Si O O Si O Si O O O O Si O Si O O Si O O Si Si Si O O Si O O O O O Si Si O Si Si O Si Si Si O O O O O O O O O O Hf Hf Hf Hf Hf O Hf O O Hf Hf O O O O O O O O Hf O O O Hf Hf O Hf O O Hf Hf O Hf O O Hf O O O O O O Hf O O Hf Hf Hf O O Hf Hf Hf O Hf O O O O O O O O O O Pb O O O O O Sr Pb O Sr O Pb Pb Sr Sr", "tags": "0100001010110000100011001011011001110111011010101010100011111110001101102121212122212111221212222211221212211112222121111221121121112222111112211111111111111111", "positions_angstrom": [[1.927, 1.31, 7.45], [5.573, 8.416, 14.124], [3.949, 4.829, 5.679], [0.362, 1.265, 5.329], [1.901, 1.433, 5.817], [4.692, 8.739, 5.195], [2.551, 3.495, 11.23], [2.369, 4.428, 5.809], [3.702, 0.73, 15.572], [0.579, 6.617, 7.253], [3.723, 5.038, 13.124], [2.736, 5.03, 11.886], [9.398, 4.539, 7.03], [5.057, 4.369, 7.88], [8.849, 8.543, 5.875], [2.846, 0.21, 5.303], [0.81, 9.233, 11.789], [0.757, 1.27, 8.566], [10.086, 7.746, 5.153], [2.122, 8.178, 5.674], [9.204, 0.299, 12.024], [6.411, 6.704, 12.014], [7.41, 8.107, 5.242], [7.438, 3.297, 8.255], [5.356, 2.692, 9.791], [5.612, 6.641, 6.488], [4.843, 7.895, 9.313], [2.446, 8.379, 10.004], [5.364, 5.053, 6.449], [3.812, 1.101, 11.05], [2.695, 1.99, 11.845], [6.166, 9.104, 7.313], [8.04, 3.655, 6.778], [3.334, 2.06, 13.292], [0.094, 5.03, 9.329], [8.802, 8.324, 9.079], [9.86, 1.13, 7.762], [0.27, 0.07, 12.562], [7.08, 9.134, 12.068], [1.215, 1.311, 11.978], [2.357, 2.89, 5.255], [8.248, 9.734, 9.745], [7.451, 6.105, 10.876], [6.804, 4.389, 5.968], [3.538, 2.199, 14.862], [1.598, 4.3, 7.264], [4.384, 8.309, 11.84], [5.981, 8.136, 6.005], [6.703, 0.973, 11.151], [1.528, 5.65, 5.054], [5.881, 8.155, 12.598], [9.491, 1.085, 6.175], [6.113, 3.87, 9.017], [8.904, 10.156, 5.723], [3.611, 9.394, 7.501], [0.962, 7.053, 5.736], [0.545, 10.286, 14.108], [10.34, 8.191, 9.564], [7.891, 7.161, 9.718], [1.015, 10.543, 9.533], [6.548, 4.99, 10.083], [7.842, 10.283, 11.245], [3.762, 7.595, 10.501], [8.875, 8.168, 7.449], [4.966, 9.235, 8.392], [0.256, 5.11, 7.768], [3.34, 6.05, 10.73], [5.286, 1.195, 10.348], [3.306, 9.262, 5.901], [1.02, 9.046, 10.206], [5.244, 0.06, 9.223], [8.444, 2.309, 5.955], [2.172, 6.106, 23.87], [2.158, 10.084, 20.206], [2.168, 0.856, 23.873], [4.942, 2.978, 15.072], [5.67, 8.546, 23.928], [1.79, 7.339, 19.042], [3.917, 0.896, 21.918], [3.949, 5.484, 17.994], [9.17, 4.735, 22.398], [3.92, 2.149, 23.503], [0.421, 7.398, 23.5], [5.773, 4.069, 16.795], [7.419, 7.399, 23.5], [0.769, 5.179, 17.837], [0.291, 6.098, 14.094], [2.469, 2.226, 19.417], [7.419, 0.899, 21.918], [0.42, 2.148, 23.501], [1.789, 9.232, 18.259], [2.171, 8.546, 23.932], [4.224, 3.017, 17.7], [0.422, 3.62, 22.112], [0.416, 0.897, 21.916], [2.17, 3.297, 23.93], [9.169, 6.103, 23.87], [7.417, 6.148, 21.916], [9.688, 4.82, 14.954], [2.298, 6.27, 17.197], [5.668, 6.105, 23.87], [9.17, 3.294, 23.924], [9.577, -0.342, 20.016], [2.172, 9.985, 22.404], [9.687, 9.472, 15.586], [5.67, 0.856, 23.873], [5.67, 4.735, 22.399], [2.194, 4.824, 20.291], [8.836, 0.691, 15.538], [0.456, 1.19, 19.794], [3.906, 3.966, 19.548], [7.42, 8.871, 22.112], [5.67, 9.985, 22.403], [9.171, 8.543, 23.924], [5.671, 3.297, 23.927], [7.548, 5.954, 19.661], [3.918, 6.146, 21.913], [5.613, 5.059, 20.221], [6.889, 7.779, 19.247], [-0.018, 8.976, 17.37], [7.342, 0.137, 18.441], [3.92, 3.619, 22.113], [3.92, 7.397, 23.5], [9.181, 4.841, 20.3], [6.097, 5.286, 15.22], [7.42, 2.149, 23.501], [2.722, 1.687, 17.345], [8.441, 8.97, 18.632], [3.92, 8.869, 22.114], [7.132, 5.235, 17.848], [0.378, 5.846, 19.68], [4.091, 0.688, 19.903], [9.172, 9.984, 22.401], [0.424, 8.871, 22.114], [2.17, 4.734, 22.4], [7.42, 3.621, 22.111], [5.154, 2.356, 19.982], [2.807, 8.247, 16.872], [9.763, 2.447, 19.029], [5.399, 9.858, 20.348], [9.34, 7.118, 19.216], [9.17, 0.852, 23.873], [0.419, 6.146, 21.916], [7.089, 2.678, 16.958], [9.774, 7.755, 14.404], [5.771, 4.274, 13.296], [1.852, 6.382, 15.217], [8.674, 5.487, 11.69], [1.186, 5.428, 12.304], [2.252, 2.784, 15.684], [8.008, 8.796, 16.61], [3.241, 8.853, 14.589], [7.939, 6.437, 15.859], [3.587, -0.015, 18.055], [6.524, 0.394, 16.202], [1.016, 0.721, 17.829], [10.11, 3.944, 11.09], [7.489, 2.006, 19.536], [9.572, 2.842, 16.527], [4.497, 7.516, 19.87]]}, "run_times": ["melt and quench of 2 cells with the learned potential PET-MAD, 64 runs (160 atoms): 3,573 to 6,079 s each on 4 vCPUs (AMD EPYC, Intel Xeon).", "r²SCAN relaxation, 128 runs (160 atoms): 104 to 586 s each on 16 vCPUs (AMD EPYC, Intel Xeon).", "HSE06 single point, 4 runs (160 atoms): 405 to 635 s each on 16 vCPUs (AMD EPYC)."]}